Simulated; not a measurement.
{"formula": "C20H32CdN4O6S2", "space_group": "P-1", "property": "orbital make-up of the electronic states", "method": {"name": "r²SCAN+rVV10, with Löwdin's projections of the states", "program": "our DFT code", "known_error": "In our tests on 61 crystals, our DFT code and VASP agreed within 0.05 eV on a centre and 1 point on a share nine times in ten, but another choice of orbitals often changes a share by 10 to 60% of itself, and typically moves a centre by 0.1 eV, or by 0.3 for an early metal's d and 0.7 for a metal's p."}, "notes": ["Our DFT code projects the states on free atoms' orbitals, made orthogonal by Löwdin's method, and our own script averages over energy, so counts and shares are approximate.", "A shell's centre is the mean energy of the middle 80% of its filled states, over all its element's atoms, and its marks are the means around their 10% and 90% points. Its count includes its share of the bonds, so a formally empty shell has one too.", "In our tests against measurement (in arXiv:1505.05245 and arXiv:2007.11150), r²SCAN put the d states of Zn and Cd 1.6 to 3.2 eV too high.", "Energies are from the valence-band top, and states are counted down to −12 eV, or −17 for Cd 4d. A shell may have gaps between its marks, so its centre is a mean and needn't be a level. Weight in a distant band can pull a mark far out, and the centre too.", "The shares of the highest filled and the lowest empty state are means over any states that are degenerate with them. Those within 0.3 eV can differ, since a flatter band nearby can outweigh that state.", "The rest of the states lies in shells that aren't named, such as most elements' outer s, or in no orbital, as between the atoms. Most metals' empty p shells aren't projected on, so their neighbours' counts and shares take in part of that weight.", "The remaining notes are on the crystal's structure and ground state.", "The gap in r²SCAN+rVV10 is typically 20 to 30% too narrow, by our tests."], "caution": "Some of these results are doubtful; see the notes after them.", "values": {"filled_shells": {"N 2p": {"electrons_per_atom": 3.8, "centre_eV": -4.6, "lower_mark_eV": -8.6, "upper_mark_eV": -0.6}, "H 1s": {"electrons_per_atom": 0.7, "centre_eV": -5.52, "lower_mark_eV": -10.2, "upper_mark_eV": -2.6}, "Cd 4d": {"electrons_per_atom": 10.0, "centre_eV": -6.37, "lower_mark_eV": -7.3, "upper_mark_eV": -5.1}, "C 2p": {"electrons_per_atom": 2.9, "centre_eV": -4.96, "lower_mark_eV": -9.1, "upper_mark_eV": -1.6}, "O 2p": {"electrons_per_atom": 4.9, "centre_eV": -3.21, "lower_mark_eV": -7.0, "upper_mark_eV": -1.1}, "S 3p": {"electrons_per_atom": 1.5, "centre_eV": -6.85, "lower_mark_eV": -10.7, "upper_mark_eV": -4.3}}, "shares_within_0.3_eV_of_the_valence_band_top_percent": {"N 2p": 61, "H 1s": 12, "C 2p": 11, "Cd 4d": 8, "O 2p": 2, "the rest": 6}, "shares_within_0.3_eV_of_the_conduction_band_bottom_percent": {"C 2p": 89, "O 2p": 4, "S 3p": 1, "H 1s": 1, "the rest": 5}, "shares_of_the_highest_filled_state_percent": {"N 2p": 62, "H 1s": 12, "C 2p": 11, "Cd 4d": 8, "O 2p": 2, "the rest": 6}, "shares_of_the_lowest_empty_state_percent": {"C 2p": 88, "O 2p": 4, "S 3p": 2, "H 1s": 1, "the rest": 5}}, "structure": {"cell": {"a": 7.469, "b": 8.879, "c": 9.36, "alpha": 72.4, "beta": 84.32, "gamma": 71.44}, "sites": [["N", "2i", 0.0736, 0.2241, 0.8178], ["N", "2i", 0.1236, 1.0059, 0.2153], ["H", "2i", 0.0071, 0.404, 0.9325], ["H", "2i", 0.0052, 0.4867, 0.7342], ["H", "2i", 0.0391, 0.3135, 0.5812], ["H", "2i", 0.0288, 0.2608, 0.1914], ["H", "2i", 0.1193, 0.8506, 0.6983], ["H", "2i", 0.096, 0.1361, 0.3772], ["H", "2i", 0.168, 0.1018, 0.6543], ["H", "2i", 0.1817, 0.5889, 0.1723], ["H", "2i", 0.1648, 0.8433, 0.4366], ["H", "2i", 0.2137, 0.1983, 0.8365], ["H", "2i", 0.2534, 0.7521, 0.2903], ["H", "2i", 0.2578, 0.009, 0.1857], ["H", "2i", 0.3728, 0.5397, 0.9159], ["H", "2i", 0.39, 0.3838, 0.7421], ["H", "2i", 0.4007, 0.2616, 0.5993], ["H", "2i", 0.4073, 0.1125, 0.4181], ["Cd", "1a", 0, 0, 0], ["C", "2i", 0.03, 0.6089, 0.1718], ["C", "2i", 0.0272, 0.1454, 0.2752], ["C", "2i", 0.0456, 0.2008, 0.674], ["C", "2i", 0.1351, 0.8444, 0.3238], ["C", "2i", 0.4266, 0.5816, 0.8041], ["C", "2i", 0.4339, 0.4944, 0.7023], ["C", "2i", 0.4452, 0.3107, 0.4859], ["C", "2i", 0.4504, 0.2238, 0.3842], ["C", "2i", 0.4853, 0.7227, 0.7613], ["C", "2i", 0.4976, 0.546, 0.5546], ["O", "2i", 0.3135, 0.8193, 0.9859], ["O", "2i", 0.3426, 0.2541, 0.0229], ["O", "2i", 0.4695, 1.0017, 0.8046], ["S", "2i", 0.4819, 0.8316, 0.893]], "relaxed_in": "r²SCAN+rVV10", "starting_structure": "a measured one from the Crystallography Open Database"}, "ground_state": {"method": "r²SCAN+rVV10", "program": "our DFT code", "energy_above_hull_meV_per_atom": 164, "magnetic_order": "none"}, "notes_on_the_results": {"notes": ["What a shell has below the lowest energy that is counted, as in the 2s bands of N, O and F, is left out, so its count can be short. That limit may run through a band here, so the marks and centres of H 1s and S 3p may depend on it.", "The remaining notes are on the crystal's structure and ground state.", "Its volume ends 6% smaller than in the measured structure from which it began. The calculation leaves out thermal and zero-point expansion."]}, "run_times": {"this_property": ["Our DFT code, r²SCAN+rVV10 single point with density of states (65 atoms, 36 k-points, 392-point k-mesh for the density of states): 2.6 min on 16 vCPUs (AMD EPYC)."]}}